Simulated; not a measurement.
{"formula": "BaAu4Al8Si", "space_group": "P4mm", "property": "optical response and colour of a metal", "method": {"name": "r²SCAN", "program": "dft", "known_error": "In our tests on 21 metals, its reflectance near 633 nm missed the measured one by 4 percentage points in the median, but by 19 to 28 in copper, TiN and AuAl₂, and in an earlier test by 38 in VN."}, "notes": ["The spectrum is that of independent particles, without local fields or spin–orbit coupling. The free electrons' damping isn't calculated, but taken as 0.1 eV. The transitions between bands are smeared by 0.1 eV, and their lifetimes, which would smooth peaks and dips, are left out.", "A reflectance is a flat surface's at normal incidence, and the colour is that of its mirror reflection in daylight. They and ε are means over polarisations. The film is free-standing and has that mean ε, and the sunlight is AM1.5G. The sphere is far smaller than the wavelength, and a value for a range is a mean over photon energy. The dip is the lowest clear local minimum from 390 to 750 nm, and its place is only rough.", "r²SCAN puts the filled d bands of Au too high, so any transitions from them begin too low, in a true metal by some tenths of an eV.", "The lowest plasmon is taken as the first energy at which ε₁ rises through zero with an ε₂ under 2, or under 5 if that zero is sharp. The strongest peak of energy loss can lie far higher. Over 8 eV ε₁ often grazes zero, so the plasmon can be many eV wide, and another zero could have counted. Its energy hasn't been tested against measurement."], "values": {"unscreened_plasma_energy_of_free_electrons_eV": 4.34, "least_unscreened_plasma_energy_over_polarisations_eV": 1.99, "polarisation_of_plasmon_and_onset": "across c", "lowest_plasmon_eV": 14.68, "interband_onset_eV": null, "reflectance_percent": {"450 nm": 49, "550 nm": 36, "633 nm": 41, "650 nm": 42}, "permittivity_at_633_nm": {"ε1": 0.45, "ε2": 9.3}, "dip_in_reflectance": {"wavelength_nm": 570, "reflectance_percent": 34}, "interband_ε2": {"0.5 eV": 79, "0.75 eV": 63, "1 eV": 35, "1.25 eV": 20, "1.5 eV": 13, "2 eV": 9.0, "3 eV": 17, "5 eV": 7.2}, "colour_CIELAB": {"L*": 68, "a*": 5, "b*": -12, "C*": 13}, "sunlight_absorbed_by_an_opaque_piece_percent": 41, "daylight_through_a_10_nm_film_percent": 39, "width_of_hyperbolic_range_eV": 0.0, "absorption_of_a_small_sphere_in_water_um2_per_um3": {"400 to 700 nm": 15, "700 to 1350 nm": 7.4}, "mean_interband_ε2_from_800_to_2500_nm": 40}, "structure": {"cell": {"a": 4.329, "c": 14.441}, "sites": [["Ba", "1a", 0, 0, 0], ["Au", "1a", 0, 0, 0.2875], ["Au", "1a", 0, 0, 0.6964], ["Au", "1b", 0.5, 0.5, 0.4927], ["Au", "1b", 0.5, 0.5, 0.8991], ["Al", "2c", 0.5, 0, 0.1906], ["Al", "2c", 0.5, 0, 0.3907], ["Al", "2c", 0.5, 0, 0.5958], ["Al", "2c", 0.5, 0, 0.797], ["Si", "1b", 0.5, 0.5, 0.0853]], "relaxed_in": "r²SCAN", "starting_structure": "a calculated one, made by putting other elements into a structure from the Materials Project or the Crystallography Open Database and relaxing it with the learned potential PET-OMat"}, "ground_state": {"method": "r²SCAN", "program": "dft", "energy_above_hull_meV_per_atom": 10, "magnetic_order": "none"}, "notes_on_the_results": {"notes": ["The free electrons' plasma energy is 4.34 eV (5.1 across c and 2.0 along c). The plasmon is given for light polarised across c, where the crystal conducts best. That polarisation's ε₁ first rises through zero at 1.87 eV, but with an ε₂ of 8.8 that is too damped to count as a plasmon. The lowest zero that is sharp, or has little loss, is the plasmon at 14.68 eV.", "Up to 8 eV, the mean ε₂ of the transitions between bands has a local peak of 18 at 2.8 eV. For light polarised across c, the ε₂ of the transitions between bands is already over 1 at 0.3 eV, the lowest energy that is looked at, so no onset is given. A clear window, in which it stays under 1 just above the plasmon, is looked for only where the plasmon lies under 5 eV.", "At 633 nm, by axis, ε is 1.5 + 9.5i across c and −1.6 + 9.0i along c. Depending on the polarisation, it reflects 38% across c and 45% along c, a contrast of 6 points by the unrounded values.", "Between 0.5 and 5 eV, a small sphere of it in water absorbs with its most prominent peak at 1.83 eV, where its cross-section for each volume is 21 μm² per μm³ and ε is −0.91 + 8.6i for the polarisation that absorbs most. By 5 eV that cross-section has risen further, to 71. The sphere's plasmon needs ε₁ near −3.5 and a small ε₂.", "From 0.3 eV, the lowest energy that is looked at, to 0.80 eV, ε₁ is negative for one polarisation and positive for another, and that is the widest of several such stretches. But to count as hyperbolic it has to be larger in size than ε₂ in both, and no such range is 0.05 eV wide. Within that stretch it comes nearest at 0.32 eV, where ε is −190 + 190i across c and 62 + 84i along c.", "The remaining notes are on the crystal's structure and ground state.", "The crystal lies 10 meV per atom above another structure of this formula, one built by analogy with a form of SmAu₄Al₈Si, in space group I4/mmm."]}, "run_times": {"this_property": ["r²SCAN single point with independent-particle optics (14 atoms, 200 k-points, 84 empty bands): 23 min on 4 vCPUs (AMD EPYC)."]}}